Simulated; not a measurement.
{"formula": "Ni2Pt3Ag", "space_group": "P-3m1", "property": "relaxed structure and formation energy", "method": {"name": "r²SCAN", "program": "our DFT code", "known_error": "On magnetic metals in our tests, it missed measured formation enthalpies by 0.08 eV per atom and volumes by 2% on average. Its competing phases and elements may have used any of our builds. Put on one zero, their energies agreed within 0.13 meV per atom in nine of ten, but about one magnetic run in fifty ended in another state."}, "notes": ["A learned potential took the relaxation's first steps, and DFT finished it. No distortion of lower symmetry was looked for, except any that an order of spins or orbitals brings, so the crystal may be unstable against one.", "The values with spin–orbit coupling rest on a further run, with no atom moved and the spins started along c. All the others leave it out. In our tests on six compounds, our DFT code and VASP differed by 0.01 eV per atom on average in the coupling's effect on the formation energy.", "The hull is built from a list of measured and predicted phases of these elements, in the same method. Most of those were relaxed by a learned potential and then loosely by DFT, which in a few left the potential's cell as it was.", "In our tests the cohesive energies of 22 transition metals missed by 0.4 eV per atom on average, and a compound carries its elements' errors in proportion.", "The states at the Fermi level are averaged over about 0.1 eV.", "A label such as Pt1 counts that element's sites, in the structure's order.", "The formation energy is relative to ferromagnetic fcc Ni, fcc Pt and fcc Ag.", "Our list of phases has no other structure of this formula, so none was compared.", "r²SCAN can give a metal moments that are too large, or that the real one lacks, and can choose the wrong order."], "values": {"formation_energy_eV_per_atom": -0.092, "energy_above_hull_meV_per_atom": 23, "cohesive_energy_eV_per_atom": 4.96, "band_gap_eV": 0.0, "states_at_fermi_level_per_eV_per_atom": 0.62, "unenhanced_sommerfeld_coefficient_mJ_per_K2_per_mol_of_atoms": 1.46, "density_g_per_cm3": 15.66, "volume_Å3_per_atom": 14.32, "magnetic_order": "ferromagnetic", "kind_of_order_is_decided_in_this_method": true, "net_moment_μB_per_formula_unit": 2.65, "formation_energy_with_spin_orbit_eV_per_atom": -0.08, "band_gap_with_spin_orbit_eV": 0.0, "states_at_fermi_level_with_spin_orbit_per_eV_per_atom": 0.66, "dimensions_of_bonding": 3, "is_polar": false, "nearest_neighbours_Å": {"Ni–Pt": 2.59, "Ag–Ag": 2.75}, "neighbours": {"Ni": "6 Pt (3 at 2.59 and 3 at 2.63 Å) and 6 Ni at 2.75 Å [cuboctahedron]", "Pt1": "6 Ni at 2.63 Å and 6 Pt at 2.75 Å [cuboctahedron]", "Pt2": "3 Ni at 2.59 Å, 6 Pt at 2.75 Å and 3 Ag at 2.91 Å [cuboctahedron]", "Ag": "6 Ag at 2.75 Å and 6 Pt at 2.91 Å [cuboctahedron]"}, "lowest_mixture_of_other_formulas": [{"formula": "NiPt", "space_group": "P4/mmm", "share_of_atoms": 0.667, "formation_energy_eV_per_atom": -0.132, "structure_is_from": "the Materials Project"}, {"formula": "PtAg", "space_group": "R-3m", "share_of_atoms": 0.333, "formation_energy_eV_per_atom": -0.082, "structure_is_from": "the Materials Project"}], "energy_above_that_mixture_meV_per_atom": 23}, "structure": {"cell": {"a": 2.745, "c": 13.167}, "sites": [["Ni", "2d", "1/3", "2/3", 0.159], ["Pt", "1a", 0, 0, 0], ["Pt", "2d", "1/3", "2/3", 0.6855], ["Ag", "1b", 0, 0, 0.5]], "relaxed_in": "r²SCAN", "before_relaxation": {"source": "a calculated one from the Open Quantum Materials Database", "space_group": "P-3m1", "cell": {"a": 2.758, "c": 13.234}, "sites": [["Ni", "2d", "1/3", "2/3", 0.1586], ["Pt", "1a", 0, 0, 0], ["Pt", "2d", "1/3", "2/3", 0.6837], ["Ag", "1b", 0, 0, 0.5]]}}, "run_times": {"relaxation_and_ground_state": ["The learned potential PET-OMat, first guess at the structure, which DFT may not use (6 atoms): 10 s on 4 vCPUs (AMD EPYC).", "Our DFT code, r²SCAN single point, 12 runs: from 6 s (6 atoms, 441 k-points, light settings) to 38 s (6 atoms, 1,296 k-points, spin-polarised) on 4 vCPUs, summing to 3.5 min.", "Our DFT code, r²SCAN single point, 9 runs (spin-polarised): from 13 s (12 atoms, 288 k-points, light settings) to 83 s (24 atoms, 384 k-points, light settings) on 16 vCPUs (AMD EPYC), summing to 4.7 min.", "Our DFT code, r²SCAN relaxation, 6 runs (spin-polarised): from 11 s (6 atoms, 576 k-points, 5 steps) to 51 s (12 atoms, 576 k-points, 4 steps) on 16 vCPUs, summing to 2.4 min.", "Our DFT code, r²SCAN single point with band energies (6 atoms, 1,296 k-points, bands at 231 k-points, spin-polarised): 18 s on 16 vCPUs (AMD EPYC).", "Our DFT code, r²SCAN single point with density of states (6 atoms, 324 k-points, 2,592-point k-mesh for the density of states, spin-polarised): 11 s on 16 vCPUs (AMD EPYC).", "Our DFT code, r²SCAN+SOC single point with density of states (6 atoms, 324 k-points, 2,592-point k-mesh for the density of states): 23 s on 16 vCPUs (AMD EPYC).", "Together these used 2.4 vCPU-hours."]}}